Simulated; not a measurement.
{"formula": "AuZn3", "space_group": "Pm-3n", "property": "core-level shift in X-ray photoemission", "of": {"line": "Au 4f", "reference": "gold, in space group 225"}, "method": {"name": "r²SCAN without spin–orbit coupling, with a core electron lifted to the Fermi level on one atom in a supercell of 32 atoms, and the valence electrons relaxed (ΔSCF). Our own script subtracts the reference crystal's result", "program": "VASP 6.6.1", "known_error": "In our tests on 43 lines of metals it missed the measured shifts by 0.3 eV on average, and Pd's and Pt's in intermetallics were about 0.6 too high."}, "notes": ["The sites of Au are numbered as the structure lists them, and a value without a site is the mean over its atoms.", "A positive shift is a higher binding energy than the reference's. The initial-state part is from the level's depth in the ground state, and the screening part is positive where the hole is screened less well than in the reference. Satellites, vibrations and surfaces are left out.", "The level's depth is from the crystal's own cell, and the screening part from two runs of the supercell with the same settings, with the hole and without. There the hole's atom is a species of its own, and the others may have softer PAW files.", "The reference was calculated at its measured structure."], "caution": "The crystal's structure or ground state is in some doubt; see the notes after the results.", "structure": {"cell": {"a": 7.851}, "sites": [["Au", "2a", 0, 0, 0], ["Au", "6c", 0.25, 0, 0.5], ["Zn", "24k", 0, 0.1637, 0.3001]], "relaxed_in": "r²SCAN", "starting_structure": "a measured one from the Crystallography Open Database"}, "values": {"binding_energy_from_the_fermi_level_eV": 85.18, "binding_energy_shift_eV": 1.18, "initial_state_part_eV": 1.24, "screening_part_eV": -0.06, "binding_energy_from_the_fermi_level_by_site_eV": {"Au1": 85.41, "Au2": 85.1}, "binding_energy_shift_by_site_eV": {"Au1": 1.41, "Au2": 1.1}, "initial_state_part_by_site_eV": {"Au1": 1.47, "Au2": 1.16}, "screening_part_by_site_eV": {"Au1": -0.06, "Au2": -0.06}, "counted_from": "the Fermi level", "reference_counted_from": "the Fermi level"}, "ground_state": {"method": "r²SCAN", "program": "our DFT code", "energy_above_hull_meV_per_atom": 0, "magnetic_order": "none"}, "notes_on_the_results": {"notes": ["The remaining notes are on the crystal's structure and ground state.", "Learned potentials relaxed some other structures of this formula and put them higher, and DFT didn't calculate them, so one may still be lower."]}, "run_times": {"this_property": ["VASP, r²SCAN ground state with its core levels, 2 runs: 14 s (1 atom, 23×23×23 k-mesh) and 14 min (32 atoms, 256 k-points) on 16 vCPUs (AMD EPYC).", "VASP, r²SCAN ΔSCF core-level binding energy from a ground state and a core-hole run, 3 runs: from 2.1 min (27 atoms, 4×4×4 k-mesh) to 5.1 min (32 atoms, 54 k-points) on 16 vCPUs (AMD EPYC), summing to 12 min.", "Together these used 7.0 vCPU-hours.", "Its runs, timed or not, include those on its reference."]}}